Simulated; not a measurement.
{"formula": "TlFe2Br8", "space_group": "C2/m", "property": "refractive index and optical absorption", "method": {"name": "r²SCAN+U+rVV10 by independent particles, moved to HSE06's gap, without excitons, local fields, phonons or spin–orbit coupling", "program": "dft", "known_error": "We have no test on magnets, and in our tests on 54 other crystals with direct gaps over 1.2 eV, it missed the refractive index measured below the gap by 3% on average."}, "notes": ["In a magnet one shift for all transitions is crude, and those within an ion's own shell, which colour many such crystals, are missing. Local fields would lower the index and the absorption most for light polarised perpendicular to its chains. If p, d or f levels of Tl form a band edge, spin–orbit coupling mixes them, which can brighten a weak or forbidden transition, though not one that parity forbids, and can shrink the spread between polarisations.", "HSE06 can hold up moments and open a false gap in a compound that is really a metal, as many with one d electron or a mixed valence are.", "The onsets share the error of HSE06's gap. In our tests on 44 magnetic insulators of 3d metals, HSE06 missed the measured gap, mostly an edge of absorption, by 0.7 eV on average, and was usually too wide.", "The remaining notes are on the crystal's structure and ground state.", "In our tests on five chlorides and bromides, the gap in r²SCAN with a U was up to 1.5 eV too narrow.", "r²SCAN+U+rVV10 can choose the wrong magnetic order, or give one to a crystal that really has none."], "caution": "The crystal's structure or ground state is in some doubt; see the notes after the results.", "structure": {"cell": {"a": 13.702, "b": 7.89, "c": 6.671, "beta": 97.6}, "sites": [["Tl", "2a", 0, 0, 0], ["Fe", "4i", 0.1882, 0, 0.6359], ["Br", "4i", 0.1826, 0, 0.2795], ["Br", "4i", 0.3527, 0, 0.7654], ["Br", "8j", 0.0993, 0.2334, 0.7465]], "relaxed_in": "r²SCAN+U+rVV10 (U = 2.5 eV on Fe)", "starting_structure": "a calculated one from the Alexandria database"}, "values": {"refractive_index_at_long_wavelengths": 2.38, "electronic_permittivity": 5.65, "refractive_index_at_589_nm": 2.16, "refractive_index_at_589_nm_by_polarisation": {"at 37° from c": 2.48, "at 29° from a": 2.08, "along b": 2.22}, "birefringence_at_long_wavelengths": 0.448, "birefringence_at_589_nm": 0.398, "abbe_number": null, "onset_of_direct_absorption_at_1_per_μm_eV": 0.89, "onset_above_band_gap_eV": 0.03, "onset_of_direct_absorption_at_10_per_μm_eV": 1.73, "direct_absorption_at_589_nm_per_μm": 23, "efficiency_of_an_ideal_solar_cell_0.5_μm_thick_by_direct_absorption_percent": 21.3}, "ground_state": {"method": "r²SCAN+U+rVV10", "program": "dft", "energy_above_hull_meV_per_atom": 71, "magnetic_order": "antiferromagnetic"}, "notes_on_the_results": {"notes": ["Every transition is moved up by 0.39 eV, which makes the least direct gap 0.89 eV, as in HSE06. The band gap in HSE06 is 0.87 eV, and without phonons nothing is absorbed between the two.", "The transition across r²SCAN+U+rVV10's least direct gap is weak: its Kane energy 2|p|²/m is 0.26 eV, as a mean over polarisations. No transition at that point up to 3.0 eV higher has a mean Kane energy of 1 eV.", "Some polarisation reaches 1 per μm at 0.89 eV, and at 1.05 eV all of them do, a spread of 0.16 eV. The first polarisation lies at 9° from a and the last nearly perpendicular to the ab plane, 85° apart.", "Up to 8 eV, the mean ε₂, smoothed by 0.1 eV, has peaks of 2.3 at 1.0 eV, 4.5 at 2.0 eV, 5.2 at 3.0 eV and 1.4 at 5.5 eV.", "Light of 589 nm lies above the direct gap, so the index there is the real part of a complex one, which we haven't tested and which can change fast with the wavelength. The mean index doesn't rise from 656 nm to 486, where it is 2.74 and 2.51, so it has no Abbe number.", "Sunlight (AM1.5G) offers 52.1 mA/cm² above the band gap of 0.87 eV, of which a film 500 nm thick on a mirror, with no reflection at its front, absorbs 40.2. With only the radiative loss of a perfect absorber with that gap, a film's efficiency would be 21.3%.", "The remaining notes are on the crystal's structure and ground state.", "The crystal's relaxation moved far from the starting structure."]}, "run_times": {"this_property": ["HSE06 single point with band energies (22 atoms, 12 k-points, bands at 8 k-points, spin-polarised): 78 s on 32 vCPUs (Intel Xeon).", "PBEsol+U single point (22 atoms, 4 k-points, spin-polarised): 15 s on 4 vCPUs (Intel Xeon).", "HSE06 single point (22 atoms, 12 k-points, spin-polarised): 28 s on 32 vCPUs (Intel Xeon).", "r²SCAN+U+rVV10 single point with independent-particle optics (22 atoms, 60 k-points, 30-point k-mesh for the optics, 244 bands, k·p interpolation between the k-points, spin-polarised): 82 s on 16 vCPUs (Intel Xeon).", "r²SCAN+U+rVV10 single point with independent-particle optics (22 atoms, 60 k-points, 1 k-point for the optics, 49 empty bands, spin-polarised): 40 s on 16 vCPUs (AMD EPYC).", "Together these used 90 vCPU-minutes."]}}